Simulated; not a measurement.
{"formula": "V2Rh3Pt3", "space_group": "Pmmm", "property": "magnetocrystalline anisotropy and orbital moments", "method": {"name": "r²SCAN with spin–orbit coupling, in the projected form, by second variation, summed by tetrahedra", "program": "dft", "known_error": "On 20 ferromagnetic metals in our tests, given their measured structures and orders, it had the measured easy direction for 16 and the anisotropy constant within a factor of two for 10, but another order can reverse its sign. r²SCAN has no unique form for spins that can tilt. On 60 random magnets with small cells, in the DFT code but with smearing, older PAW data and coarser k-meshes, the spin–orbit part in its multicollinear form, which we trust less, differed from the projected form's by a median of 21%, and had the other sign for 6. In the projected form, second variation came within 10% of self-consistent runs for 56 of the 58 of those that had both."}, "notes": ["With so heavy an element, second variation can be a third off a self-consistent result.", "The anisotropy is for 0 K, and includes the dipolar energy. We haven't tested the orbital moments against measurements.", "An element's sites are numbered as they come in the structure.", "The remaining notes are on the crystal's structure and ground state.", "r²SCAN can give a metal moments that are too large, or that the real one lacks, and can choose the wrong order."], "values": {"anisotropy_constant_MJ_per_m3": 1.16, "anisotropy_energy_meV_per_magnetic_atom": 0.41, "easy_axis": "c", "hard_axis": "b", "direction_is_clear_of_the_k_point_error": true, "spin_magnetisation_T": 0.11, "orbital_moments_μB": {"spins along c": {"V": 0.004, "Rh1": 0.032, "Rh2": 0.016, "Rh3": 0.016, "Pt1": 0.042, "Pt2": 0.035}, "spins along a": {"V": -0.011, "Rh1": 0.031, "Rh2": 0.023, "Rh3": 0.025, "Pt1": 0.04, "Pt2": 0.037}}}, "structure": {"cell": {"a": 3.834, "b": 3.875, "c": 7.593}, "sites": [["V", "2q", 0, 0, 0.2451], ["Rh", "1b", 0.5, 0, 0], ["Rh", "1d", 0.5, 0, 0.5], ["Rh", "1e", 0, 0.5, 0], ["Pt", "1g", 0, 0.5, 0.5], ["Pt", "2t", 0.5, 0.5, 0.2477]], "relaxed_in": "r²SCAN", "starting_structure": "a calculated one from the Alexandria database"}, "ground_state": {"method": "r²SCAN", "program": "dft", "energy_above_hull_meV_per_atom": 0, "magnetic_order": "ferromagnetic"}, "notes_on_the_results": {"notes": ["Spin–orbit coupling is added to the collinear state by second variation. In r²SCAN the spin moments within atomic spheres are V 1.20, Rh1 −0.41, Rh2 −0.37, Rh3 −0.36, Pt1 −0.13, Pt2 −0.12 μB. The magnetic atoms are taken to be those of V.", "The easiest direction is c. Spins along a cost 0.41 meV per magnetic atom more, and along b, the hardest, 0.93. The barrier between the first two is K = 1.16 MJ/m³, to within about 0.05 from the k-points and how they are summed.", "In meV per magnetic atom, the energy along a less that along c is made of +0.41 from spin–orbit coupling in second variation with smearing, +0.00 from removing the smearing and +0.00 from the dipolar fields between the atoms (without a sample's shape). Half the change in each element's spin–orbit energy is V −0.06, Rh −0.09, Pt +0.59. That splits what two elements cause together equally between them, and would add up to the first part if second order were exact.", "Orbital moments are means over a site's atoms, projected on orthogonalised (Löwdin) atomic orbitals, in second variation, and positive where parallel to the atom's spin.", "The anisotropy field 2|K|/M would be 26.2 T and the hardness 10.86, but no field, magnetic hardness or energy product is given as a value where μ₀M is under 0.2 T.", "The dipolar part is summed over the spin density of the run without spin–orbit coupling. It leaves out each atom's field on itself, taking an atom to be all the points that lie nearest to it.", "In its projected form, r²SCAN sees the spin density only along the direction that is being tested, so a tilt of the spins away from that direction has no exchange field.", "The finest k-mesh has 13,230 points. The directions' energies are summed on it by tetrahedra, which have no smearing but converge more slowly with the k-mesh. The density, the spin and orbital moments and the elements' shares have a Gaussian smearing of 0.1 eV. The PAW data and the cutoff, of 627 eV, are the defaults of the DFT code."]}, "run_times": {"this_property": ["r²SCAN single point (8 atoms, 490 k-points, spin-polarised): 37 s on 4 vCPUs (Intel Xeon).", "NumPy and SciPy, dipolar sum over the spin density: 4 s on 4 vCPUs (Intel Xeon).", "r²SCAN single point with force-theorem magnetic anisotropy, continued from the converged state, 2 runs (8 atoms, 490 k-points, spin-polarised): 5.2 min (3,920-point k-mesh for the non-self-consistent bands) and 13 min (13,230-point k-mesh for the non-self-consistent bands) on 4 vCPUs (Intel Xeon).", "Together these used 77 vCPU-minutes."]}}